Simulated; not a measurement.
{"formula": "MgFe6As4", "space_group": "P-6m2", "property": "relaxed structure and formation energy", "method": {"name": "r²SCAN", "program": "dft", "known_error": "On magnetic metals in our tests, it missed measured formation enthalpies by 0.08 eV per atom and volumes by 2% on average. Its competing phases and elements may have used any of our builds. Put on one zero, their energies agreed within 0.13 meV per atom in nine of ten, but about one magnetic run in fifty ended in another state."}, "notes": ["A learned potential took the relaxation's first steps, and DFT finished it. No distortion of lower symmetry was looked for, except any that an order of spins or orbitals brings, so the crystal may be unstable against one.", "The hull is built from a list of measured and predicted phases of these elements, in the same method. Most of those were relaxed by a learned potential and then loosely by DFT, which in a few left the potential's cell as it was.", "In our tests the cohesive energies of 22 transition metals missed by 0.4 eV per atom on average, and a compound carries its elements' errors in proportion.", "The states at the Fermi level are averaged over about 0.1 eV.", "A label such as Fe1 counts that element's sites, in the structure's order.", "Our list of phases has no other structure of this formula, so none was compared.", "r²SCAN puts the magnetic metals Cr, Fe and Co too low in energy beside many of their compounds, so one that has been made can seem unstable, most of all where that element is among its competing phases. In our tests, the formation energies of CoSb, Co₂P, Zr₂Co, HfCo₂, FeGe, FeSi and Cr₃Si lay about 0.1 to 0.2 eV per atom above measured ones, but those of Pt's alloys with Cr or Fe (CrPt₃, FePt, FePt₃ and Fe₃Pt) lay about as far below.", "A non-collinear magnetic order, of which none was calculated, may be lower.", "r²SCAN can give a metal moments that are too large, or that the real one lacks, and can choose the wrong order."], "caution": "Some of these results are doubtful; see the notes after them.", "values": {"formation_energy_eV_per_atom": -0.085, "energy_above_hull_meV_per_atom": 104, "cohesive_energy_eV_per_atom": 3.83, "band_gap_eV": 0.0, "states_at_fermi_level_per_eV_per_atom": 0.51, "unenhanced_sommerfeld_coefficient_mJ_per_K2_per_mol_of_atoms": 1.2, "density_g_per_cm3": 6.97, "volume_Å3_per_atom": 14.27, "magnetic_order": "ferrimagnetic", "kind_of_order_is_decided_in_this_method": true, "net_moment_μB_per_formula_unit": 0.09, "dimensions_of_bonding": 3, "is_polar": false, "nearest_neighbours_Å": {"Fe–As": 2.37, "Mg–As": 2.82}, "neighbours": {"Mg": "6 As at 2.82 Å and 6 Fe at 3.04 Å [MgAs₆ trigonal prism]", "Fe1": "5 As (4 at 2.51 and 1 at 2.53 Å) and 6 Fe (4 at 2.82 and 2 at 2.85 Å)", "Fe2": "4 As (2 at 2.37 and 2 at 2.41 Å), 6 Fe (4 at 2.82 and 2 at 2.91 Å) and 2 Mg at 3.04 Å [FeAs₄ tetrahedron, angles 92 to 114°]", "As1": "9 Fe (6 at 2.41 and 3 at 2.53 Å)", "As2": "6 Fe (2 at 2.37 and 4 at 2.51 Å) and 2 Mg at 2.82 Å"}, "shortest_distances_of_other_pairs_Å": {"Mg–Mg": 3.46}, "lowest_mixture_of_other_formulas": [{"formula": "FeAs", "space_group": "Pnma", "share_of_atoms": 0.569, "formation_energy_eV_per_atom": -0.105, "structure_is_from": "the Materials Project"}, {"formula": "Fe14As", "space_group": "P-1", "share_of_atoms": 0.28, "formation_energy_eV_per_atom": -0.029, "structure_is_from": "our own calculations"}, {"formula": "Mg3As2", "space_group": "Ia-3", "share_of_atoms": 0.151, "formation_energy_eV_per_atom": -0.794, "structure_is_from": "the Materials Project"}], "energy_above_that_mixture_meV_per_atom": 104}, "structure": {"cell": {"a": 7.233, "c": 3.465}, "sites": [["Mg", "1a", 0, 0, 0], ["Fe", "3j", 0.5353, 0.4647, 0], ["Fe", "3k", 0.1994, 0.8006, 0.5], ["As", "1c", "1/3", "2/3", 0], ["As", "3k", 0.8224, 0.1776, 0.5]], "relaxed_in": "r²SCAN", "before_relaxation": {"source": "a calculated one from the Alexandria database", "space_group": "P-6m2", "cell": {"a": 6.904, "c": 3.58}, "sites": [["Mg", "1a", 0, 0, 0], ["Fe", "3j", 0.5417, 0.4583, 0], ["Fe", "3k", 0.203, 0.797, 0.5], ["As", "1c", "1/3", "2/3", 0], ["As", "3k", 0.8196, 0.1804, 0.5]]}}, "notes_on_the_results": {"notes": ["Through its 6 As, Mg shares faces with 2 Mg, edges with 12 Fe, and corners with 12 Fe. Through its 5 As, Fe1 shares edges with 2 Mg and 8 Fe, and corners with 4 Mg and 12 Fe (Fe–As–Fe 120 to 135°). Through its 4 As, Fe2 shares edges with 2 Mg and 6 Fe, and corners with 14 Fe (Fe–As–Fe 92 to 139°).", "The formation energy is relative to hcp Mg, ferromagnetic bcc Fe and black As (not its usual form).", "In its magnetic order, a distortion strains the crystal by up to 1.4% and shifts atoms by up to 0.10 Å, which is averaged out in the structure that is given."]}, "run_times": {"relaxation_and_ground_state": ["The learned potential PET-OMat, first guess at the structure, which DFT may not use (11 atoms): 8 s on 4 vCPUs (Intel Xeon).", "r²SCAN single point, 14 runs (11 atoms): from 13 s (250 k-points, light settings) to 92 s (250 k-points, spin-polarised, light settings) on 4 vCPUs (Intel Xeon), summing to 11 min.", "r²SCAN single point, 10 runs (spin-polarised): from 18 s (22 atoms, 5×5×5 k-mesh, light settings) to 74 s (22 atoms, 180 k-points, light settings) on 16 vCPUs, summing to 6.7 min.", "r²SCAN relaxation, 5 runs (spin-polarised): from 45 s (11 atoms, 275 k-points, 11 steps) to 5.2 min (22 atoms, 165 k-points, 13 steps) on 16 vCPUs (Intel Xeon), summing to 9.3 min.", "r²SCAN single point with band energies (11 atoms, 576 k-points, bands at 228 k-points, spin-polarised): 1.8 min on 16 vCPUs (Intel Xeon).", "Together these used 5.4 vCPU-hours."]}}